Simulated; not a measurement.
{"formula": "La3Te4", "space_group": "I-43d", "property": "core-level shift in X-ray photoemission", "of": {"line": "Te 3d", "reference": "NiTe₂, in space group 164"}, "method": {"name": "r²SCAN without spin–orbit coupling, with a core electron lifted to the Fermi level on one atom in a supercell of 56 atoms, and the valence electrons relaxed (ΔSCF). Our own script subtracts the reference crystal's result", "program": "VASP 6.6.1", "known_error": "In our tests on 43 lines of metals it missed the measured shifts by 0.3 eV on average, and Pd's and Pt's in intermetallics were about 0.6 too high."}, "notes": ["A positive shift is a higher binding energy than the reference's. The initial-state part is from the level's depth in the ground state, and the screening part is positive where the hole is screened less well than in the reference. Satellites, vibrations and surfaces are left out.", "The level's depth is from the crystal's own cell, and the screening part from two runs of the supercell with the same settings, with the hole and without. There the hole's atom is a species of its own, and the others may have softer PAW files.", "The reference was calculated at its measured structure."], "values": {"binding_energy_from_the_fermi_level_eV": 573.22, "binding_energy_shift_eV": 0.6, "initial_state_part_eV": -0.01, "screening_part_eV": 0.61, "counted_from": "the Fermi level", "reference_counted_from": "the Fermi level"}, "structure": {"cell": {"a": 9.657}, "sites": [["La", "12a", 0.375, 0, 0.25], ["Te", "16c", 0.0755, 0.0755, 0.0755]], "relaxed_in": "r²SCAN+rVV10", "starting_structure": "a measured one from the Crystallography Open Database"}, "ground_state": {"method": "r²SCAN+rVV10", "program": "our DFT code", "energy_above_hull_meV_per_atom": 1, "magnetic_order": "none"}, "run_times": {"this_property": ["VASP, r²SCAN ground state with its core levels, 2 runs: 87 s (3 atoms, 3,757 k-points) and 3.0 min (14 atoms, 6×6×6 k-mesh) on 16 vCPUs.", "VASP, r²SCAN ΔSCF core-level binding energy from a ground state and a core-hole run, 2 runs: 10 min (54 atoms, 25 k-points) and 17 min (56 atoms, 16 k-points) on 16 vCPUs (Intel Xeon).", "Together these used 8.4 vCPU-hours.", "Its runs, timed or not, include those on its reference."]}}